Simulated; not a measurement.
{"formula": "Co12P7", "space_group": "P-6", "property": "surface energy and work function", "of": {"face": "(0 0 0 1)", "terminations": ["Co6P4, with Co6P3 at 1.66 Å beneath it as cut", "Co6P3, with Co6P4 at 1.66 Å beneath it as cut"]}, "method": {"name": "r²SCAN on a slab", "program": "dft", "known_error": "In our r²SCAN tests on four faces of Fe and Ni, work functions were 0.25 to 1.0 eV too low, and Fe's mean surface energy matched measurement; other magnets' are untested."}, "notes": ["The slab was started in the crystal's magnetic order, and no other was tried at the face.", "The surface stress is rough: in our test on one face of a metal, it went from 0.8 to 1.9 N/m with the mesh and the thickness.", "The moments are sizes, for each element's outermost atoms, however deep those lie. Each is within a sphere whose radius is about 0.4 of its atom's shortest bond, so a change in that bond at the face changes the value by that alone.", "The cut breaks 34.8 Co–P (2.18 to 2.48 Å) and 24.8 Co–Co (2.52 to 2.79 Å) bonds per nm², for the two new faces together.", "The slab's two sides differ, so its energy and stress are their means, and any pair of numbers is in the order of the terminations.", "The slab is bare and stoichiometric. A learned potential (PET-OMat) chose its cut and starting positions, from which r²SCAN relaxed it, with its middle held. A reconstruction may have been missed, and no other thickness was tried.", "The remaining notes are on the crystal's structure and ground state.", "r²SCAN puts the magnetic metals Cr, Fe and Co too low in energy beside many of their compounds, so one that has been made can seem unstable, most of all where that element is among its competing phases.", "r²SCAN can give a metal moments that are too large, or that the real one lacks, and can choose the wrong order."], "caution": "Some of these results are doubtful; see the notes after them.", "values": {"mean_surface_energy_J_per_m2": 2.14, "work_function_eV": [4.84, 4.85], "mean_tensile_surface_stress_averaged_over_directions_N_per_m": 0.9, "outer_atoms_move_out_from_slab_middle_A": [{"Co": {"least": -0.23, "greatest": 0.06}, "P": {"least": -0.08, "greatest": 0.2}}, {"Co": {"least": -0.16, "greatest": -0.05}, "P": 0.07}], "moment_within_spheres_of_topmost_atoms_μB": [{"Co": {"least": 0.27, "greatest": 0.91}}, {"Co": 1.36}], "their_moment_within_spheres_in_the_crystal_μB": [{"Co": 0.0}, {"Co": {"least": 0.48, "greatest": 1.11}}]}, "structure": {"cell": {"a": 8.349, "c": 3.326}, "sites": [["Co", "3j", 0.0097, 0.265, 0], ["Co", "3j", 0.1332, 0.6314, 0], ["Co", "3k", 0.192, 0.1928, 0.5], ["Co", "3k", 0.5276, 0.1351, 0.5], ["P", "1a", 0, 0, 0], ["P", "3j", 0.4421, 0.2806, 0], ["P", "3k", 0.1579, 0.4477, 0.5]], "relaxed_in": "r²SCAN", "starting_structure": "a calculated one from the Open Quantum Materials Database", "slab": {"atoms": 76, "thickness_A": 13.3, "surface_cell": {"a": 8.35, "b": 8.35, "gamma": 60.0}}}, "ground_state": {"method": "r²SCAN", "program": "dft", "energy_above_hull_meV_per_atom": 71, "magnetic_order": "antiferromagnetic"}, "notes_on_the_results": {"notes": ["Those differ slightly, which adds to the error of any difference between the runs, and can by itself fail a check."]}, "run_times": {"this_property": ["The learned potential PET-OMat, first guess at the structure, which DFT may not use (38 atoms): 9 s on 4 vCPUs (Intel Xeon).", "The learned potential PET-OMat, screening and relaxations of candidate slabs, 2 runs (at most 96 atoms): 55 s (1 face) and 1.7 min (2 faces) on 16 vCPUs (Intel Xeon).", "r²SCAN relaxation in a fixed cell (76 atoms, 30 k-points, spin-polarised, cell with vacuum, 6 steps): 2.4 h on 16 vCPUs (AMD EPYC).", "r²SCAN single point, 5 runs (spin-polarised): from 83 s (38 atoms, 490 k-points) to 13 min (76 atoms, 63 k-points, cell with vacuum) on 16 vCPUs (AMD EPYC), summing to 31 min.", "r²SCAN relaxation in a fixed cell, 2 runs (76 atoms, spin-polarised, cell with vacuum): 4.3 min (25 k-points, 6 steps) and 29 min (30 k-points, 14 steps) on 16 vCPUs (AMD EPYC).", "Together these used 57 vCPU-hours.", "These runs were for 3 cuts of its faces together."]}}